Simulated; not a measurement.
{"formula": "Gd2Cu2O2SeS", "space_group": "P4mm", "property": "effective masses", "method": {"name": "r²SCAN without spin–orbit coupling or phonons, as the bare bands' conductivity masses, averaged over each edge's carriers at 300 K", "program": "The DFT code and BoltzTraP2 26.3.1", "known_error": "We have no test on magnets, whose masses depend strongly on the functional."}, "notes": ["A carrier's mass is the harmonic mean over directions.", "The distance to the next band is the least at one k-point, among the states within 0.1 eV of the edge.", "A density-of-states mass is that of one band with both spins which would hold as many carriers.", "Spin–orbit coupling on its heavy atoms can change the masses markedly.", "The moments are held in their order, which a real crystal may have lost at 300 K. Another order, even of nearly the same energy, can halve or double a heavy mass.", "The remaining notes are on the crystal's structure and ground state.", "The gap in r²SCAN is typically 20 to 30% too narrow, by our tests.", "r²SCAN can choose the wrong magnetic order, or give one to a crystal that really has none."], "caution": "The crystal's structure or ground state is in some doubt; see the notes after the results.", "values": {"electron_mass_mₑ": 0.41, "electron_masses_by_direction_mₑ": {"in the ab plane": 0.35, "along c": 0.61}, "electron_density_of_states_mass_mₑ": 0.25, "effective_density_of_conduction_states_at_300_K_per_cm3": 3.1e+18, "conduction_bottom_at": "Γ", "distance_to_the_next_conduction_band_of_its_spin_eV": 0.3, "distance_to_the_conduction_bottom_of_the_other_spin_eV": 0.11, "hole_mass_mₑ": 0.99, "hole_masses_by_direction_mₑ": {"in the ab plane": 0.72, "along c": 3.6}, "hole_density_of_states_mass_mₑ": 2.4, "effective_density_of_valence_states_at_300_K_per_cm3": 9.1e+19, "valence_top_at": "Γ", "distance_to_the_next_valence_band_of_its_spin_eV": 0.0, "distance_to_the_valence_top_of_the_other_spin_eV": 0.0}, "structure": {"cell": {"a": 3.876, "c": 8.567}, "sites": [["Gd", "1a", 0, 0, 0], ["Gd", "1b", 0.5, 0.5, 0.2728], ["Cu", "2c", 0.5, 0, 0.6579], ["O", "2c", 0.5, 0, 0.1363], ["Se", "1a", 0, 0, 0.4673], ["S", "1b", 0.5, 0.5, 0.8157]], "relaxed_in": "r²SCAN", "starting_structure": "a calculated one from the Open Quantum Materials Database"}, "ground_state": {"method": "r²SCAN", "program": "dft", "energy_above_hull_meV_per_atom": 22, "magnetic_order": "ferrimagnetic", "kind_of_order_is_decided_in_this_method": false}, "notes_on_the_results": {"notes": ["Two bands of one spin meet at the valence top, to within 5 meV.", "The remaining notes are on the crystal's structure and ground state.", "The magnetic order is undecided, since the lowest states are too close to rank with confidence. Its opposed Gd moments are equal, as in an antiferromagnet, and it counts as ferrimagnetic only because no symmetry relates their sites."]}, "run_times": {"this_property": ["r²SCAN single point with band energies, 2 runs (8 atoms, 392 k-points, spin-polarised): 21 s (bands at 50 k-points) and 34 s (bands at 1 k-point) on 4 vCPUs (AMD EPYC).", "r²SCAN single point with band energies, 5 runs (8 atoms, 392 k-points, spin-polarised): from 15 s (bands at 116 k-points) to 28 s (bands at 320 k-points) on 16 vCPUs (AMD EPYC), summing to 1.9 min.", "BoltzTraP2, band interpolation and Boltzmann transport (8 atoms, 8 bands, 577 irreducible k-points): 22 s on 4 vCPUs (AMD EPYC).", "Together these used 36 vCPU-minutes."]}}